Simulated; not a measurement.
{"formula": "Sr3Mg7Zn4", "space_group": "C2/m", "property": "optical response and colour of a metal", "method": {"name": "r²SCAN", "program": "dft", "known_error": "In our tests on 21 metals, its reflectance near 633 nm missed the measured one by 4 percentage points in the median, but by 19 to 28 in copper, TiN and AuAl₂, and in an earlier test by 38 in VN."}, "notes": ["The spectrum is that of independent particles, without local fields or spin–orbit coupling. The free electrons' damping isn't calculated, but taken as 0.1 eV. The transitions between bands are smeared by 0.1 eV, and their lifetimes, which would smooth peaks and dips, are left out.", "A reflectance is a flat surface's at normal incidence, and the colour is that of its mirror reflection in daylight. They and ε are means over polarisations. The film is free-standing and has that mean ε, and the sunlight is AM1.5G. The sphere is far smaller than the wavelength, and a value for a range is a mean over photon energy.", "The lowest plasmon is taken as the first energy at which ε₁ rises through zero with an ε₂ under 2, or under 5 if that zero is sharp. The strongest peak of energy loss can lie far higher. Over 8 eV ε₁ often grazes zero, so the plasmon can be many eV wide, and another zero could have counted. Its energy hasn't been tested against measurement."], "structure": {"cell": {"a": 17.381, "b": 4.734, "c": 10.286, "beta": 123.69}, "sites": [["Sr", "2a", 0, 0, 0], ["Sr", "4i", 0.3038, 0, 0.2988], ["Mg", "2c", 0, 0, 0.5], ["Mg", "4i", 0.1564, 0, 0.4224], ["Mg", "4i", 0.321, 0, 0.9816], ["Mg", "4i", 0.4953, 0, 0.7035], ["Zn", "4i", 0.1191, 0, 0.8308], ["Zn", "4i", 0.3378, 0, 0.7171]], "relaxed_in": "r²SCAN", "starting_structure": "a calculated one from the Alexandria database"}, "values": {"unscreened_plasma_energy_of_free_electrons_eV": 3.82, "least_unscreened_plasma_energy_over_polarisations_eV": 3.19, "polarisation_of_plasmon_and_onset": "in the direction in which the crystal conducts best", "lowest_plasmon_eV": 10.66, "interband_onset_eV": null, "reflectance_percent": {"450 nm": 65, "550 nm": 71, "633 nm": 75, "650 nm": 76}, "permittivity_at_633_nm": {"ε1": -15, "ε2": 11}, "interband_ε2": {"0.5 eV": 113, "0.75 eV": 68, "1 eV": 43, "1.25 eV": 32, "1.5 eV": 21, "2 eV": 11, "3 eV": 6.5, "5 eV": 2.2}, "plasmonic_quality_−ε1/ε2_at_633_nm": 1.3, "colour_CIELAB": {"L*": 88, "a*": 2, "b*": 5, "C*": 5}, "sunlight_absorbed_by_an_opaque_piece_percent": 25, "daylight_through_a_10_nm_film_percent": 35, "width_of_hyperbolic_range_eV": 0.0, "absorption_of_a_small_sphere_in_water_um2_per_um3": {"400 to 700 nm": 22, "700 to 1350 nm": 3.3}, "mean_interband_ε2_from_800_to_2500_nm": 50}, "ground_state": {"method": "r²SCAN", "program": "dft", "energy_above_hull_meV_per_atom": 24, "magnetic_order": "none"}, "notes_on_the_results": {"notes": ["The free electrons' plasma energy is 3.82 eV (4.6 along b, 3.5 nearly perpendicular to the bc plane and 3.2 at 8° from c). The plasmon is given for light polarised in the direction in which the crystal conducts best. With the transitions between bands, the lowest plasmon lies at 10.66 eV, where that polarisation's ε₁ rises through zero and ε₂, with the free electrons' part, is 0.26.", "For light polarised in the direction in which the crystal conducts best, the ε₂ of the transitions between bands is already over 1 at 0.3 eV, the lowest energy that is looked at, so no onset is given. A clear window, in which it stays under 1 just above the plasmon, is looked for only where the plasmon lies under 5 eV.", "At 633 nm, depending on the polarisation, the reflectance runs from 74 to 78%, a contrast of 4 points.", "Between 0.5 and 5 eV, a small sphere of it in water absorbs with its most prominent peak at 4.92 eV, where its cross-section for each volume is 210 μm² per μm³ and ε is −2.8 + 1.9i. The sphere's plasmon needs ε₁ near −3.5 and a small ε₂."]}, "run_times": {"this_property": ["r²SCAN single point with independent-particle optics (14 atoms, 189 k-points, 190 bands, k·p interpolation between the k-points): 58 s on 16 vCPUs (AMD EPYC)."]}}